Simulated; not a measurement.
{"formula": "CsLaTiS4", "space_group": "P2_12_12_1", "property": "relaxed structure and formation energy", "method": {"name": "r²SCAN+rVV10", "program": "dft"}, "notes": ["A learned potential took the relaxation's first steps, and DFT finished it. No distortion of lower symmetry was looked for, except any that an order of spins or orbitals brings, so the crystal may be unstable against one.", "The hull is built from a list of measured and predicted phases of these elements, in the same method. Most of those were relaxed by a learned potential and then loosely by DFT, which in a few left the potential's cell as it was.", "In our tests the cohesive energies of 22 transition metals missed by 0.4 eV per atom on average, and a compound carries its elements' errors in proportion.", "A label such as S1 counts that element's sites, in the structure's order.", "Our list of phases has no other structure of this formula, so none was compared.", "The gap in r²SCAN+rVV10 is typically 20 to 30% too narrow, by our tests."], "values": {"formation_energy_eV_per_atom": -1.945, "energy_above_hull_meV_per_atom": 4, "cohesive_energy_eV_per_atom": 5.12, "band_gap_eV": 2.63, "gap_is_direct": false, "least_direct_gap_eV": 2.66, "density_g_per_cm3": 3.58, "volume_Å3_per_atom": 29.66, "magnetic_order": "none", "dimensions_of_bonding": 3, "is_polar": false, "nearest_neighbours_Å": {"Ti–S": 2.24, "La–S": 2.93, "Cs–S": 3.47}, "neighbours": {"Cs": "8 S at 3.47 to 3.83 Å [1 more S at 4.49 Å]", "La": "7 S at 2.93 to 3.11 Å and 2 Ti at 3.58 and 3.60 Å", "Ti": "4 S (2 at 2.24, 1 at 2.25 and 1 at 2.27 Å) and 2 La at 3.58 and 3.60 Å [TiS₄ tetrahedron, angles 101 to 117°]", "S1": "1 Ti at 2.24 Å, 1 La at 2.93 Å and 3 Cs (1 at 3.59, 1 at 3.60 and 1 at 3.63 Å)", "S2 and S3": "1 Ti at 2.25 to 2.27 Å, 2 La at 2.93 to 3.04 Å and 2 Cs at 3.66 to 3.83 Å", "S4": "1 Ti at 2.24 Å, 2 La at 2.96 and 3.11 Å and 1 Cs at 3.47 Å"}, "lowest_mixture_of_other_formulas": [{"formula": "Cs2TiS3", "space_group": "Cmcm", "share_of_atoms": 0.343, "formation_energy_eV_per_atom": -1.66, "structure_is_from": "the Materials Project"}, {"formula": "La2S3", "space_group": "Pnma", "share_of_atoms": 0.286, "formation_energy_eV_per_atom": -2.538, "structure_is_from": "the Materials Project"}, {"formula": "CsTi3S6", "space_group": "P-31m", "share_of_atoms": 0.286, "formation_energy_eV_per_atom": -1.639, "structure_is_from": "our own calculations"}, {"formula": "LaS2", "space_group": "Pnma", "share_of_atoms": 0.086, "formation_energy_eV_per_atom": -2.184, "structure_is_from": "the Materials Project"}], "energy_above_that_mixture_meV_per_atom": 4}, "structure": {"cell": {"a": 6.788, "b": 6.858, "c": 17.837}, "sites": [["Cs", "4a", 0.0184, 0.01, 0.0327], ["La", "4a", 0.2046, 0.0177, 0.7735], ["Ti", "4a", 0.2069, 0.5147, 0.1621], ["S", "4a", 0.0609, 0.0127, 0.4109], ["S", "4a", 0.0718, 0.2467, 0.6425], ["S", "4a", 0.0988, 0.7533, 0.6512], ["S", "4a", 0.1076, 0.5695, 0.2799]], "relaxed_in": "r²SCAN+rVV10", "before_relaxation": {"source": "a guess, made by putting other elements into another crystal's structure, and relaxing or resizing it with learned potentials", "space_group": "P2_12_12_1", "cell": {"a": 6.84, "b": 6.916, "c": 18.024}, "sites": [["Cs", "4a", 0.0199, 0.005, 0.0322], ["La", "4a", 0.2041, 0.0233, 0.7734], ["Ti", "4a", 0.2042, 0.5086, 0.1637], ["S", "4a", 0.0619, 0.0071, 0.4087], ["S", "4a", 0.0751, 0.2556, 0.6446], ["S", "4a", 0.1009, 0.7556, 0.6537], ["S", "4a", 0.1048, 0.5614, 0.2802]]}}, "notes_on_the_results": {"notes": ["Through its 7 S, La shares edges with 2 La and 3 Ti, and corners with 2 La and 1 Ti. Through its 4 S, Ti shares edges with 3 La, and a corner with 1 La. That count leaves out Cs.", "The formation energy is relative to bcc Cs, double hcp La, ω-Ti (lower in r²SCAN+rVV10 than its usual form) and orthorhombic S₈.", "The relaxed crystal is itself among the listed phases, one built by analogy with a form of CsSmGeS₄.", "No moments survive from a start with parallel spins.", "The band gap is indirect, from a point near k = (0.33, 0, 0) to Γ. The least direct gap lies at a point near k = (0.26, 0, 0). Here k is in the reciprocal axes of the conventional cell."], "on_the_method": {"known_error": "On compounds with a large volume per atom in our tests, it missed measured formation enthalpies by 0.06 eV per atom and volumes by 1.7% on average. Its competing phases and elements may have used any of our builds. Put on one zero, their energies agreed within 0.13 meV per atom in nine of ten, but about one magnetic run in fifty ended in another state."}}, "run_times": {"relaxation_and_ground_state": ["The learned potential PET-MAD, first guess at the structure, which DFT may not use (28 atoms): 12 s on 4 vCPUs (AMD EPYC).", "r²SCAN+rVV10 single point, 2 runs (28 atoms): 29 s (12 k-points, spin-polarised) and 35 s (60 k-points) on 16 vCPUs (Intel Xeon).", "r²SCAN+rVV10 relaxation (28 atoms, 12 k-points, 6 steps): 36 s on 16 vCPUs (Intel Xeon).", "r²SCAN+rVV10 single point with band energies, 2 runs (28 atoms, 12 k-points): 29 s (bands at 13 k-points) and 46 s (bands at 33 k-points) on 16 vCPUs (Intel Xeon).", "Together these used 47 vCPU-minutes."]}}